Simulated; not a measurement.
{"formula": "LiWCl6", "space_group": "P1", "property": "magnetic ground state among collinear orders", "method": {"name": "r²SCAN+U+rVV10 (U = 3 eV on W)", "program": "dft", "known_error": "On oxides and halides with a U in our tests, it told rightly whether a magnet has a net moment or is an antiferromagnet in 158 of 184, missed measured ordered moments by 0.3 μB on average, and gave an order to 10 of 11 that really have none. Its competing phases and elements may have used one too. Put on one zero, their energies agreed within 0.13 meV per atom in nine of ten, but about one magnetic run in fifty ended in another state."}, "notes": ["The moments are spins alone, and a site's is that within a sphere whose radius is about 0.4 of its atom's shortest bond. That holds only a third to three quarters of a 4d or 5d ion's spin.", "A label such as W1 counts that element's sites, in the structure's order.", "The values with spin–orbit coupling rest on a further run, with no atom moved and the spins started along c. All the others leave it out.", "The magnetic orders were compared without spin–orbit coupling, which is strong on W, and can change which is lowest.", "A U can give moments to a compound with one d electron that really has none, as it does the metal SrVO₃, and VO₂, whose ions really pair.", "With a U, an order of the d orbitals can distort a crystal far more than it really does."], "caution": "Some of these results are doubtful; see the notes after them.", "values": {"magnetic_order": "ferrimagnetic", "kind_of_order_is_decided_in_this_method": false, "net_moment_μB_per_formula_unit": 0.5, "magnetisation_T": 0.031, "site_moments_μB": {"W1": 0.64, "W3": 0.61, "W4": 0.61, "W2": -0.6}, "with_spin_orbit": {"sizes_of_spin_moments_μB": {"W": 0.59}, "net_spin_moment_μB_per_formula_unit": 0.48}, "without_it_on_the_same_k_points": {"sizes_of_spin_moments_μB": {"W": 0.61}, "net_spin_moment_μB_per_formula_unit": 0.5}, "list_of_orders": [{"order": "parallel spins", "energy_meV_per_magnetic_atom": 0}, {"order": "spins opposed in 2/3 of the W–W pairs at 5.90 Å, 1/3 at 6.16 Å and 2/3 at 6.64 Å", "energy_meV_per_magnetic_atom": 0.4}, {"order": "spins opposed in none of the W–W pairs at 5.90 Å, none at 6.16 Å and all at 6.64 Å", "energy_meV_per_magnetic_atom": 0.4}, {"order": "the ground state's order (spins opposed in 2/3 of the W–W pairs at 5.90 Å, 1/3 at 6.16 Å and 1/3 at 6.64 Å)", "energy_meV_per_magnetic_atom": 0.5}]}, "structure": {"cell": {"a": 9.11, "b": 9.119, "c": 9.122, "alpha": 84.92, "beta": 85.06, "gamma": 85.02}, "sites": [["Li", "1a", 0, 0, 0], ["Li", "1a", 0.001, 0.4988, 0.5034], ["Li", "1a", 0.5013, 0.4984, 0.9988], ["Li", "1a", 0.8373, 0.3335, 0.8373], ["W", "1a", 0.1697, 0.6642, 0.17], ["W", "1a", 0.1837, 0.1577, 0.6628], ["W", "1a", 0.662, 0.1584, 0.1841], ["W", "1a", 0.6627, 0.6799, 0.6627], ["Cl", "1a", 0.089, 0.4317, 0.246], ["Cl", "1a", 0.0922, 0.2417, 0.9022], ["Cl", "1a", 0.098, 0.9259, 0.7473], ["Cl", "1a", 0.0997, 0.7358, 0.4097], ["Cl", "1a", 0.2355, 0.0856, 0.4328], ["Cl", "1a", 0.2413, 0.9018, 0.0972], ["Cl", "1a", 0.2464, 0.5805, 0.9364], ["Cl", "1a", 0.251, 0.3985, 0.5888], ["Cl", "1a", 0.4048, 0.0955, 0.7546], ["Cl", "1a", 0.4064, 0.5923, 0.2429], ["Cl", "1a", 0.4299, 0.2429, 0.0992], ["Cl", "1a", 0.432, 0.7319, 0.5916], ["Cl", "1a", 0.5893, 0.9283, 0.2362], ["Cl", "1a", 0.5901, 0.7468, 0.9036], ["Cl", "1a", 0.5947, 0.4316, 0.7456], ["Cl", "1a", 0.6004, 0.2492, 0.4053], ["Cl", "1a", 0.7444, 0.0908, 0.9361], ["Cl", "1a", 0.7459, 0.5945, 0.4309], ["Cl", "1a", 0.7466, 0.3979, 0.093], ["Cl", "1a", 0.7544, 0.9009, 0.5999], ["Cl", "1a", 0.9023, 0.5882, 0.747], ["Cl", "1a", 0.9034, 0.0842, 0.2504], ["Cl", "1a", 0.9356, 0.2412, 0.5948], ["Cl", "1a", 0.9372, 0.7431, 0.0887]], "relaxed_in": "r²SCAN+U+rVV10 (U = 3 eV on W)", "starting_structure": "a measured one from the Crystallography Open Database"}, "ground_state": {"method": "r²SCAN+U+rVV10", "program": "dft", "energy_above_hull_meV_per_atom": 0}, "notes_on_the_results": {"notes": ["The lowest orders lie so close that the rougher and the final runs rank them differently, so the kind of order isn't decided.", "By their coarse meshes of k-points, the list's energies can be several meV off.", "The crystal's structure is within 0.1 Å of space group R3.", "The crystal's relaxation began in space group R3 with 32 atoms in the primitive cell, and didn't keep that symmetry.", "Learned potentials relaxed some other structures of this formula and put them higher, and DFT didn't calculate them, so one may still be lower.", "Spins are opposed in all of the W2–W4 pairs at 5.89 Å and in none of the W3–W4 pairs at 5.89 Å.", "This is the lowest state found from 12 collinear starts. The list's distances and energies, per W, are from rougher runs with fewer k-points, on the structure relaxed from parallel spins. With the two compared states relaxed and with the full k-points, this state lies 0.6 meV per W below parallel spins. The list leaves out further states, from +1.0 up.", "The electrons with a U may settle in several states, and this is the lowest that a search found in this cell. The orbitals with a U have less symmetry than the starting structure, and the atoms were free to follow.", "The gap in r²SCAN+U+rVV10 may be too narrow, but a U on Mo or W can also open a gap in a crystal that is really a metal."]}}